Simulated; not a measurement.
{"formula": "La21Fe8Sn7C12", "space_group": "Fm-3m", "property": "orbital make-up of the electronic states", "method": {"name": "r²SCAN, with Löwdin's projections of the states", "program": "our DFT code", "known_error": "In our tests on 61 crystals, our DFT code and VASP agreed within 0.05 eV on a centre and 1 point on a share nine times in ten, but another choice of orbitals often changes a share by 10 to 60% of itself, and typically moves a centre by 0.1 eV, or by 0.3 for an early metal's d and 0.7 for a metal's p."}, "notes": ["Our DFT code projects the states on free atoms' orbitals, made orthogonal by Löwdin's method, and our own script averages over energy, so counts and shares are approximate.", "A shell's centre is the mean energy of the middle 80% of its filled states, over all its element's atoms, and its marks are the means around their 10% and 90% points. Its count includes its share of the bonds, so a formally empty shell has one too.", "Energies are from the Fermi level, and states are counted down to −12 eV, or −17 for La 5d, Sn 5s, Sn 5p and C 2p. A shell may have gaps between its marks, so its centre is a mean and needn't be a level. Weight in a distant band can pull a mark far out, and the centre too.", "Densities of states are of both spins, and are converged to about 5%, except beside narrow peaks and in dips. Those at the Fermi level are averaged over about 0.1 eV, so beside a steep edge they take in its tail.", "The rest of the states lies in shells that aren't named, such as most elements' outer s, or in no orbital, as between the atoms. Most metals' empty p shells aren't projected on, so their neighbours' counts and shares take in part of that weight.", "The d shell of La is wide enough to take in part of the neighbours' states, so its weight in the filled states and at the Fermi level can be too high.", "The f shell of La is empty in the free atom, so its count is mixed in from other states, and its weight in the filled states and at the Fermi level depends much on the projection.", "These states are calculated without spin–orbit coupling, which would split Sn 5p.", "The remaining notes are on the crystal's structure and ground state.", "r²SCAN can give a metal moments that are too large, or that the real one lacks, and can choose the wrong order."], "caution": "The crystal's structure or ground state is in some doubt; see the notes after the results.", "values": {"filled_shells": {"La 5d": {"electrons_per_atom": 2.0, "centre_eV": -1.97, "lower_mark_eV": null, "upper_mark_eV": -0.4}, "La 4f": {"electrons_per_atom": 0.1, "centre_eV": -1.54, "lower_mark_eV": -5.4, "upper_mark_eV": -0.2}, "Fe 3d": {"electrons_per_atom": 6.6, "centre_eV": -2.64, "lower_mark_eV": -4.8, "upper_mark_eV": -0.6}, "Sn 5s": {"electrons_per_atom": 1.4, "centre_eV": -6.63, "lower_mark_eV": -7.0, "upper_mark_eV": -5.8}, "Sn 5p": {"electrons_per_atom": 3.2, "centre_eV": -1.19, "lower_mark_eV": -2.2, "upper_mark_eV": -0.4}, "C 2p": {"electrons_per_atom": 3.3, "centre_eV": -2.94, "lower_mark_eV": -4.9, "upper_mark_eV": -1.0}}, "states_at_the_fermi_level_per_eV_per_atom": 0.36, "mean_states_per_eV_per_atom_in_ranges_from_the_fermi_level": {"−1.5 to 0 eV": 0.91, "−0.3 to 0 eV": 0.64, "0 to 0.3 eV": 0.43, "0 to 1.5 eV": 0.67}, "shares_at_the_fermi_level_percent": {"La 5d": 41, "Fe 3d": 27, "Sn 5p": 10, "C 2p": 9, "La 4f": 6, "the rest": 7}, "states_at_the_fermi_level_per_eV_per_atom_of_its_element": {"La 5d": 0.34, "La 4f": 0.048, "Fe 3d": 0.58, "Sn 5s": 0.005, "Sn 5p": 0.25, "C 2p": 0.12}}, "structure": {"cell": {"a": 16.553}, "sites": [["La", "4a", 0, 0, 0], ["La", "32f", 0.1354, 0.1354, 0.1354], ["La", "48i", 0.5, 0.1688, 0.1688], ["Fe", "32f", 0.3055, 0.3055, 0.3055], ["Sn", "4b", 0.5, 0.5, 0.5], ["Sn", "24e", 0.2092, 0, 0], ["C", "48g", 0.1097, 0.25, 0.25]], "relaxed_in": "r²SCAN", "starting_structure": "a measured one from the Crystallography Open Database"}, "ground_state": {"method": "r²SCAN", "program": "our DFT code", "energy_above_hull_meV_per_atom": 0, "magnetic_order": "antiferromagnetic"}, "notes_on_the_results": {"notes": ["Part of La 5d lies far down, among the s bands, which pull its lower mark down to −7.2 eV, so that isn't given as a value.", "Within 1.5 eV of the Fermi level the density of states, per eV and atom and averaged over about 0.1 eV, is highest (1.15) at −1.40 eV. It stays above half of that from −1.98 to −0.12 eV, which reaches beyond those 1.5 eV. Within 1.5 eV of the Fermi level it is lowest (0.34) at +0.05 eV.", "The remaining notes are on the crystal's structure and ground state.", "In its magnetic order, a distortion shifts atoms by up to 0.02 Å, which is averaged out in the structure that is given."]}, "run_times": {"this_property": ["Our DFT code, r²SCAN single point with density of states (96 atoms, 3×3×3 k-mesh, 144-point k-mesh for the density of states, spin-polarised): 49 min on 16 vCPUs (AMD EPYC)."]}}